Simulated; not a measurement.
{"property": "XPS core-level shifts at a defect", "host": "β-Ga₂O₃", "formula": "Ga2O3", "space_group": "C2/m", "defect": "C on a site of O next to Sn on a site of Ga", "symbol": "C_O–Sn_Ga(+1)", "charge": 1, "series": ["Core-level shifts of C in β-Ga₂O₃", "Core-level shifts of Sn in β-Ga₂O₃", "Core-level shifts of the host's atoms around a guest on a site of O next to Sn on a site of Ga in β-Ga₂O₃"], "method": "Every value is calculated by DFT, and not measured, in the plane-wave PAW program VASP 6.6.1. The cell has 170 sites, on a lattice from r²SCAN in our DFT code, with one mean-value k-point, a cutoff of 410 eV, a finer grid for the density than usual and the PAW files C, Ga_d_GW, O and Sn_d. The start is the lowest state of this charge in an earlier search of many sites, shapes and spins, in r²SCAN and HSE06. Its relaxation is in the meta-GGA r²SCAN, as a closed shell. That state's bonds, charges and core levels are used to choose at most three atoms, within 5.5 Å of the defect. On that structure, r²SCAN, the screened hybrid HSE06 and the GGA PBEsol give each one's binding energy as the difference of two total energies (ΔSCF), without and with a whole core hole. Its electron leaves the cell, the valence electrons relax, and the atoms and the other core electrons are held. The hole has no spin, and there is no spin–orbit coupling. Such an energy holds a constant of the PAW file, so only its shift is given, from a reference in the same supercell. Our own code aligns each cell with the perfect one by its far atoms' core levels, and takes out the potential of a charged defect's images, as Kumagai and Oba's point charges (Phys. Rev. B 89, 195205) in the crystal's calculated static permittivity. Bader charges are from critic2, with the smooth valence density summed in the whole density's basins, so they can differ from all-electron ones. The warm-ups start from neutral atoms' density, which in a charged cell draws a harmless warning from VASP's mixer (BRMIX).", "definitions": "A positive shift is to a higher binding energy. It's that between two peaks of one sample, with one Fermi level, in the limit of few defects. A defect that moves the Fermi level also moves all the peaks together, which isn't counted. A charged defect's own potential is counted, with no screening by free carriers or by a nearby defect of the other sign. The initial-state part is from the Kohn–Sham core level in the ground state, and the screening part is the rest, which is negative where the electrons screen the hole better than at the reference. The final state is the one that an SCF with a closed shell reached, and there are no satellites, widths or intensities. Few atoms lie beside a dilute defect, so a shift doesn't show that its peak could be seen. A small v is a vacancy.", "lab_check": "This method missed its lab check, whose mark was a mean miss of 25%. On 36 shifts of a host's atom with one or two known bonds changed, r²SCAN's mean miss was 0.63 eV, or 56% of the measured shifts' mean size (59% in HSE06 and 52% in PBEsol). Of the 34 that were measured at 0.3 eV or more, it gave 33 the right sign and 1 almost no shift, but it gave the smaller shift of Si–H in silicon the wrong sign. All are lines of O, C, Si, Ge or As, so no metal's line was checked, and none was measured at a lone defect in a bulk crystal. They are of the same bond at a surface, at an interface or in a film, where its strain, screening and charge differ. Our shift was too large in 13 of the 14 where our defect was charged (mostly O–H), and too small in 15 of the 22 where it was neutral. On 6 shifts between two forms of a guest, mostly in heavily doped or implanted samples, r²SCAN's mean miss was 2.55 eV (89%), with every sign right. Most of that miss is from two shifts in SiO₂ between forms of opposite charge, which it made about 2.5 times too large.", "known_error": "In our tests in r²SCAN, a cell about twice as large moved 35 shifts at 16 charged defects by a mean 0.02 eV (1.5% of their mean size) and at most 0.08, and 12 shifts at 6 neutral ones by a mean 0.04 eV (6%) and at most 0.15, at a deep defect in silicon. A cutoff of 600 eV with harder PAW files for the light elements moved 20 shifts by a mean 0.01 eV (0.7%). Like atoms' core levels in the perfect cells differ by up to 0.04 eV, and mostly by under 0.01, so a shift of under 0.1 eV means little. Searching 61 defects again, with three times the random moves, found a lower state at 7 of their 183 stable charges (4%).", "lines": [{"line": "C 1s", "atom": "C1", "which": "the defect's own C", "neighbours_in_r²SCAN": "1 O at 1.58 Å, 2 Ga at 1.94 Å and 1 Sn at 2.09 Å", "Bader_charge_in_r²SCAN_e": -0.77, "against": "the line of C_i(+4) in the same crystal", "note": "With the hole in the reference the lowest empty level lies only 0.03 eV in r²SCAN above the highest filled one, at this k-point, and the far atoms feel only part of the charge that they do of a hole in the perfect crystal (50% in r²SCAN). So some charge may have fallen towards that hole, or another final state may lie close by, and this shift is less sure.", "shift_eV": {"r²SCAN": -7.65, "HSE06": -8.06}, "no_value": {"PBEsol": "Its reference gave no value. With the core hole, the far atoms feel about half of the usual charge or less, by a rough test of ours. So unless a filled defect level is only polarised, the valence band may have given the defect much of an electron, leaving a hole spread over the cell, whose energy this cell can't give."}, "agreement_between_methods": "The two methods agree on the sign. They span 0.41 eV, or 5% of their mean size.", "parts_in_r²SCAN_eV": {"initial_state": -6.68, "screening": -0.97}, "alignment_and_images_included_in_r²SCAN_eV": -0.82, "reference_sites_in_r²SCAN": [{"neighbours": "3 O at 1.29 to 1.30 Å", "Bader_charge_e": 2.3}]}, {"line": "Sn 3d", "atom": "Sn2", "which": "the defect's own Sn", "neighbours_in_r²SCAN": "5 O at 2.05 to 2.20 Å and 1 C at 2.09 Å", "Bader_charge_in_r²SCAN_e": 2.32, "against": "the line of Sn_Ga(+1) in the same crystal", "shift_eV": {"r²SCAN": -0.53, "HSE06": -0.55, "PBEsol": -0.51}, "agreement_between_methods": "The three methods agree on the sign. They span 0.04 eV, or 8% of their mean size.", "parts_in_r²SCAN_eV": {"initial_state": -0.34, "screening": -0.19}, "alignment_and_images_included_in_r²SCAN_eV": 0.01, "reference_sites_in_r²SCAN": [{"neighbours": "6 O at 2.02 to 2.10 Å", "Bader_charge_e": 2.56}]}, {"line": "Ga 2p", "atom": "Ga5", "which": "the Ga whose bonds the defect changes most, or one of several such, which is on or near a site of its own, 1.9 Å from the nearest part of the defect", "neighbours_in_r²SCAN": "3 O at 1.85 to 1.89 Å and 1 C at 1.94 Å", "Bader_charge_in_r²SCAN_e": 1.73, "against": "the line of Ga on the same kind of site in the perfect crystal", "shift_eV": {"r²SCAN": -0.15, "HSE06": -0.16, "PBEsol": -0.12}, "shift_from_the_mean_line_of_all_its_sites_eV": {"r²SCAN": -0.1, "HSE06": -0.12, "PBEsol": -0.05}, "agreement_between_methods": "The three methods agree on the sign. They span 0.04 eV, or 28% of their mean size.", "parts_in_r²SCAN_eV": {"initial_state": 0.12, "screening": -0.27}, "alignment_and_images_included_in_r²SCAN_eV": 0.38, "reference_sites_in_r²SCAN": [{"is_this_atom's": true, "share": 0.5, "neighbours": "4 O at 1.84 to 1.87 Å", "Bader_charge_e": 1.91, "shift_from_the_mean_eV": 0.04}, {"share": 0.5, "neighbours": "6 O at 1.94 to 2.08 Å", "Bader_charge_e": 2.0, "shift_from_the_mean_eV": -0.04}]}], "structure_in_r²SCAN": {"shape": "One C lies 0.61 Å from a 3-fold site of O, with 1 O at 1.58 Å, 2 Ga at 1.94 Å and 1 Sn at 2.09 Å. One Sn lies on a 6-fold site of Ga, with 5 O at 2.05 to 2.20 Å and 1 C at 2.09 Å. Those two atoms are 2.09 Å apart. The site of O that holds C is of kind 2 of 3, which has 3 Ga at 1.84 to 1.94 Å in the perfect crystal. The site of Ga that holds Sn is of kind 2 of 2, which has 6 O at 1.94 to 2.07 Å in the perfect crystal.", "largest_force_eV_per_Å": 0.03, "triplet_above_the_closed_shell_at_this_structure_and_k_point_eV": 3.3, "nearest_and_most_shifted_atoms": {"columns": "atom, x, y and z (Å from the defect's middle), Bader charge (e), and initial-state shift (eV; C 1s, Ga 2p, O 1s and Sn 3d) from its own site in the perfect crystal, or for one of the defect's own atoms from its reference", "rows": ["C1 -1.035 0.001 0.137 -0.77 -6.68", "Sn2 1.035 -0.001 -0.136 +2.32 -0.34", "O3 -1.304 0.002 1.692 -1.15 +2.63", "Ga4 -1.896 1.538 -0.674 +1.73 +0.11", "Ga5 -1.895 -1.536 -0.677 +1.73 +0.12", "O6 1.435 -1.616 -1.329 -1.29 +0.67", "O7 1.432 1.617 -1.326 -1.29 +0.68", "O8 2.970 -0.006 0.553 -1.30 +0.59", "O9 0.951 -1.635 1.325 -1.31 +0.47", "O10 0.947 1.631 1.333 -1.31 +0.47", "O11 -3.316 -1.566 0.572 -1.30 +0.14", "O12 -3.316 1.572 0.577 -1.30 +0.14", "Ga13 -0.446 -1.574 2.534 +1.89 +0.88", "Ga14 -0.448 1.579 2.546 +1.89 +0.89", "Ga15 -3.505 0.001 1.892 +1.97 +0.60", "Ga16 1.039 -3.128 -0.128 +2.00 +0.34", "O17 -0.093 -0.001 -3.181 -1.30 +0.58"]}, "references": {"C_i(+4)": "One C lies between the sites, with 3 O at 1.29 to 1.30 Å. Of the host's other atoms, these have drawn apart: Ga–O from 1.94 to 2.81 Å and Ga–O from 1.94 to 2.80 Å.", "Sn_Ga(+1)": "One Sn lies on a 6-fold site of Ga, with 6 O at 2.02 to 2.10 Å. The site of Ga that holds Sn is of kind 2 of 2, which has 6 O at 1.94 to 2.07 Å in the perfect crystal."}, "primitive_cell_Å": ["0.0000 3.0398 0.0000", "-1.3888 0.0000 5.6410", "6.1283 -1.5199 0.0022"], "supercell_matrix": [[-2, -2, -1], [-4, 1, 0], [1, -1, -2]], "nearest_image_Å": 12.6}, "run_times": ["r²SCAN relaxation in VASP, with core levels and a triplet's single point, 3 runs (170 to 171 atoms): 1,281 to 3,033 s each on 16 vCPUs (AMD EPYC).", "r²SCAN relaxation of the perfect cell in VASP, with core levels (170 atoms): 1,010 s on 16 vCPUs (AMD EPYC).", "r²SCAN single point in VASP, and its Bader charges in critic2, 4 runs (170 to 171 atoms): 614 to 787 s each on 16 vCPUs (AMD EPYC, Intel Xeon).", "r²SCAN single points without a core hole and with each, in VASP, from a semilocal warm-up, 5 runs (170 to 171 atoms): 1,402 to 2,211 s each on 16 vCPUs (AMD EPYC).", "HSE06 single point without a core hole, in VASP, from a semilocal warm-up, 4 runs (170 to 171 atoms): 1,818 to 3,447 s each on 16 vCPUs (AMD EPYC, Intel Xeon).", "HSE06 single point with a core hole, in VASP, from a semilocal warm-up, 10 runs (170 to 171 atoms): 2,048 to 4,410 s each on 16 vCPUs (AMD EPYC, Intel Xeon).", "PBEsol single points without a core hole and with each, in VASP, from a semilocal warm-up, 5 runs (170 to 171 atoms): 679 to 936 s each on 16 vCPUs (AMD EPYC, Intel Xeon).", "PBEsol single point without a core hole, in VASP, from a semilocal warm-up (170 atoms): 371 s on 16 vCPUs (AMD EPYC)."]}